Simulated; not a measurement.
{"formula": "RbMnCl3", "space_group": "P6_3/mmc", "property": "dielectric response", "method": {"name": "r²SCAN+U+rVV10 (U = 1.7 eV on Mn) finite displacements for the vibrations and the Born charges, by forces and Berry phases, and HSE06 perturbation theory for the electronic permittivity, at 0 K, in its magnetic order", "program": "dft", "known_error": "In our tests of this method on magnetic insulators in which HSE06 gave a value, most of them with a U, the electronic permittivity was typically 5% from the measured one (12 crystals, whose mean errors reached 10%), and the static one typically 7% (15, many measured at room temperature, whose mean errors reached 21%)."}, "notes": ["The indices and the reflectance, at normal incidence, hold well below the gap and above the vibrations, and the polarisability is by Clausius and Mossotti's relation. A single permittivity is a mean over directions, and the single index and the reflectance follow from the mean electronic permittivity. The principal indices are listed lowest first, and the birefringence is their spread.", "Tensors have x along a and y in the plane of a and b, and a Born tensor is that of the atom at its site's listed position, with a row for each direction of the field. An element's sites are numbered in the structure's order.", "The listed frequencies are harmonic, at Γ and transverse, with each degenerate set given once, and a negative one is imaginary. Stability away from Γ wasn't calculated.", "The remaining notes are on the crystal's structure and ground state.", "In our tests on five chlorides and bromides, the gap in r²SCAN with a U was up to 1.5 eV too narrow.", "r²SCAN+U+rVV10 can choose the wrong magnetic order, or give one to a crystal that really has none."], "caution": "Some of these results are doubtful; see the notes after them.", "structure": {"cell": {"a": 7.115, "c": 17.742}, "sites": [["Rb", "2b", 0, 0, 0.25], ["Rb", "4f", "1/3", "2/3", 0.086], ["Mn", "2a", 0, 0, 0], ["Mn", "4f", "1/3", "2/3", 0.6614], ["Cl", "6h", 0.5042, 0.0084, 0.25], ["Cl", "12k", 0.1659, 0.3318, 0.5821]], "relaxed_in": "r²SCAN+U+rVV10 (U = 1.7 eV on Mn)", "starting_structure": "a calculated one from the Materials Project"}, "values": {"static_permittivity": 9.27, "electronic_permittivity": 2.93, "ionic_permittivity": 6.34, "refractive_index": 1.71, "principal_refractive_indices": [1.707, 1.707, 1.725], "birefringence": 0.018, "reflectance_below_the_gap": 0.069, "electronic_polarisability_Å3_per_formula_unit": 12.1, "static_permittivity_tensor": [[8.75, 0, 0], [0, 8.75, 0], [0, 0, 10.3]], "electronic_permittivity_tensor": [[2.91, 0, 0], [0, 2.91, 0], [0, 0, 2.98]], "born_charges_e": [{"site": "Rb1", "mean": 1.26, "tensor": [[1.26, 0, 0], [0, 1.26, 0], [0, 0, 1.25]]}, {"site": "Rb2", "mean": 1.28, "tensor": [[1.3, 0, 0], [0, 1.3, 0], [0, 0, 1.25]]}, {"site": "Mn1", "mean": 2.6, "tensor": [[2.61, 0, 0], [0, 2.61, 0], [0, 0, 2.56]]}, {"site": "Mn2", "mean": 2.36, "tensor": [[2.23, 0, 0], [0, 2.23, 0], [0, 0, 2.62]]}, {"site": "Cl1", "mean": -1.19, "tensor": [[-0.84, 0, 0], [0, -1.36, 0], [0, 0, -1.36]]}, {"site": "Cl2", "mean": -1.26, "tensor": [[-0.83, 0, 0], [0, -1.72, -0.63], [0, -0.59, -1.24]]}], "infrared_active_frequencies_cm-1": [52, 55, 56, 65, 73, 110, 116, 132, 157, 164, 210, 212, 250, 287], "permittivity_that_each_adds": [0.29, 0.01, 0.74, 1.66, 0.21, 0.5, 0.92, 0.87, 0.15, 0.0, 0.25, 0.03, 0.61, 0.09], "other_optical_frequencies_cm-1": [-15, -8, 26, 28, 39, 46, 50, 50, 51, 54, 57, 57, 58, 63, 79, 79, 86, 91, 92, 94, 95, 112, 119, 133, 133, 135, 144, 144, 147, 152, 155, 171, 177, 188, 189, 219, 228, 238, 249, 262, 263, 311, 311, 313], "highest_polar_longitudinal_frequency_cm-1": 310}, "measured": ["Measured: refractive index 1.712 (at 589 nm, greatest principal value).", "Measured: refractive index 1.6869 (hexagonal, at 643.3 nm, in the basal plane).", "Measured: refractive index 1.6879 (hexagonal, at 629 nm, in the basal plane)."], "ground_state": {"method": "r²SCAN+U+rVV10", "program": "dft", "energy_above_hull_meV_per_atom": 0, "magnetic_order": "antiferromagnetic"}, "notes_on_the_results": {"notes": ["Those differ slightly, which adds to the error of any difference between the runs, and can by itself fail a check.", "Perturbation theory here doesn't take r²SCAN with spin, so the electronic permittivity is HSE06's, on the same structure. The field's k-mesh was a little too coarse. So HSE06's response is corrected by half of the change that PBEsol+U shows from that mesh to a converged one, since HSE06's electronic permittivity changed by about that share in our tests. Uncorrected, the mean electronic permittivity is 2.92.", "Of the 6.34 that the ions add to the mean permittivity, 1.66 comes from the vibration at 65 cm⁻¹ (kinetic energy 65% Rb, 22% Cl and 13% Mn), 0.92 from that at 116 cm⁻¹ (62% Cl and 38% Mn) and 0.87 from that at 132 cm⁻¹ (58% Cl and 41% Mn).", "The lowest optical vibration's kinetic energy is 94% Cl, and the highest one's 87% Cl and 13% Mn.", "The lowest frequency is too near zero to tell whether the crystal would distort, since for such a vibration a real one under 21 cm⁻¹ can't be told from an imaginary one.", "By site, the lowest vibration's kinetic energy is 88% Cl2.", "The structure's symmetry forbids piezoelectricity.", "For comparison, the crystal was relaxed again and calculated wholly in PBEsol, with a U of 3.9 eV on Mn, without dispersion forces. Its volume there is 0.1% smaller. Its gap on the k-mesh is then 4.21 eV. That gives a mean electronic permittivity of 3.17 and no firm static one, with the lowest vibration at 27i cm⁻¹. That relaxation, and any run in PBEsol with phonons or Berry phases, count in this record's times, but not in its values."]}, "run_times": {"this_property": ["r²SCAN+U+rVV10 finite-difference Γ-point phonons with their ground state (30 atoms, 32 k-points, spin-polarised): 7.0 min on 16 vCPUs (AMD EPYC).", "r²SCAN+U+rVV10 single point with Berry-phase polarisation, 15 runs (30 atoms, 32 k-points, spin-polarised): 15 to 38 s each on 16 vCPUs (AMD EPYC), summing to 6.5 min.", "HSE06 single point (30 atoms, 4 k-points, spin-polarised): 17 s on 16 vCPUs (AMD EPYC).", "HSE06 DFPT permittivity and Born charges with their ground state (30 atoms, 4 k-points, spin-polarised): 13 min on 32 vCPUs (Intel Xeon).", "PBEsol+U single point (30 atoms, 32 k-points, spin-polarised): 27 s on 4 vCPUs (AMD EPYC).", "PBEsol+U single point, 2 runs (30 atoms, 81 k-points, spin-polarised): 15 to 20 s each on 16 vCPUs (AMD EPYC).", "PBEsol+U single point with band energies, 4 runs (30 atoms, 81 k-points, spin-polarised): from 30 s (bands at 34 k-points) to 89 s (bands at 39 k-points) on 16 vCPUs, summing to 3.5 min.", "PBEsol+U DFPT permittivity and Born charges with their ground state (30 atoms, 4 k-points, spin-polarised): 72 s on 16 vCPUs (AMD EPYC).", "PBEsol+U DFPT permittivity and Born charges with their ground state (30 atoms, 32 k-points, further k-points of its own for the field's response, spin-polarised): 1.8 min on 16 vCPUs (AMD EPYC).", "PBEsol+U relaxation (30 atoms, 32 k-points, spin-polarised, 5 steps): 21 s on 16 vCPUs (AMD EPYC).", "PBEsol+U DFPT Γ-point phonons, permittivity and Born charges with their ground state (30 atoms, 32 k-points, further k-points of its own for the field's response, spin-polarised): 3.1 min on 16 vCPUs (AMD EPYC).", "Together these used 13 vCPU-hours."]}}